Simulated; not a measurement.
{"formula": "CaMnO2", "space_group": "R-3m", "property": "magnetic ordering temperature, exchange couplings and magnons", "method": {"name": "r²SCAN+U (U = 1.7 eV on Mn) fit to collinear orders' energies, with a classical Monte Carlo", "program": "The DFT code and UppASD 6.0.2", "known_error": "On oxides and fluorides with a U it was mostly too low, and came within a quarter of the measured ordering temperature for 7 of 9 in our first test but only 1 of 11 in a second, where it gave 0.1 to 2 times the measured one, and it was far too high for a ferromagnetic iodide."}, "notes": ["These values belong to the calculated collinear order, which may well not be the real one, and another order would have others.", "The couplings are from the energies of collinear orders, with the relaxed crystal held. 18 runs were made, in cells of up to 16 atoms. The k-meshes have 48 to 98 points. The order's distortion, which is averaged out of the structure, is left out of these runs too. It lowers the calculated order, so the model can understate that order's stability and its ordering temperature.", "The model leaves out anisotropy, which can hold a collinear order against a small gain.", "The Curie–Weiss temperature is much rougher than an ordering temperature, and can have the wrong sign where couplings compete.", "A coupling's neighbours are the number of such pairs that an atom of its first site has, on average.", "With the same couplings, quantum spins S would have mean-field and Curie–Weiss temperatures (S + 1)/S times as large as these classical ones.", "With a U the couplings and magnons may still be too strong. Classical spins order too low, which can hide that in the temperature.", "The remaining notes are on the crystal's structure and ground state.", "In our tests on oxides of divalent Mn or Ni, the gap in r²SCAN with a U was mostly too narrow, by up to 1.8 eV.", "r²SCAN+U can choose the wrong magnetic order, or give one to a crystal that really has none."], "caution": "Some of these results are doubtful; see the notes after them.", "values": {"neel_temperature_K": null, "mean_field_temperature_K": null, "curie_weiss_temperature_K": -62, "model_keeps_the_order": false, "magnon_bandwidth_meV": null, "mean_spins_with_what_they_induce_μB": {"Mn": 5.0}, "chief_couplings": [{"pair": "Mn–Mn", "distance_Å": 3.28, "neighbours": 6, "spins": "67% opposed", "J_meV": -2.39}, {"pair": "Mn–Mn", "distance_Å": 6.49, "neighbours": 6, "spins": "33% opposed", "J_meV": -0.11}, {"pair": "Mn–Mn", "distance_Å": 6.55, "neighbours": 6, "spins": "67% opposed", "J_meV": -0.08}, {"pair": "Mn–Mn", "distance_Å": 7.27, "neighbours": 12, "spins": "33% opposed", "J_meV": -0.04}]}, "structure": {"cell": {"a": 3.277, "c": 15.836}, "sites": [["Ca", "3a", 0, 0, 0], ["Mn", "3b", 0, 0, 0.5], ["O", "6c", 0, 0, 0.2457]], "relaxed_in": "r²SCAN+U (U = 1.7 eV on Mn)", "starting_structure": "a calculated one from the Materials Project"}, "ground_state": {"method": "r²SCAN+U", "program": "dft", "energy_above_hull_meV_per_atom": 23, "magnetic_order": "antiferromagnetic"}, "notes_on_the_results": {"notes": ["They are fitted to E = −Σ J e·e over pairs of unit vectors, so a positive J favours parallel spins. There are 6 couplings, out to 7.3 Å, which take in those of longer bonds. Of the couplings, 2 are too small to tell from none, and taken as none. The fit misses the energies by 0.11 meV per spin, where those energies span 11 meV per spin. So large a misfit could hide weak couplings that matter, so the results are rough.", "All of one atom's couplings add up to: Mn +4.54 meV. In such a sum each counts as positive where it favours this order. In the model, parallel spins lie 10 meV per spin above this order, with the structure held.", "Cooled in UppASD, the model ends in a spiral or canted state, 1.4 meV per spin below this order. That gain is 38.9% of the cooled state's energy. In that state the Mn–Mn pairs at 3.28 Å that are parallel in this order have a mean cosine of −0.45, and the Mn–Mn pairs at 3.28 Å that are opposed in this order have a mean cosine of −0.52.", "In a classical Monte Carlo (UppASD) the cooled state orders at 9.1 K, against 29 K in mean field. Since that state isn't the collinear order that was calculated, neither of its temperatures is given as a value. Many other orders have almost the same energy, and the order in which the simulated sample began may only be frozen in, so the Monte Carlo's figure is an upper bound.", "The remaining notes are on the crystal's structure and ground state.", "In its magnetic order, a distortion shifts atoms by up to 0.02 Å, which is averaged out in the structure that is given."]}, "run_times": {"this_property": ["r²SCAN+U single point, 18 runs (spin-polarised): from 7 s (8 atoms, 98 k-points) to 19 s (16 atoms, 48 k-points) on 4 vCPUs (AMD EPYC), summing to 4.4 min.", "UppASD, classical Heisenberg Monte Carlo temperature scan with the model's ground state (4 spins and 60 couplings per cell, supercells of some thousands of spins): 34 s on 16 vCPUs (AMD EPYC).", "Together these used 27 vCPU-minutes."]}}